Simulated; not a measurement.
{"molecule": "PH2(OtBu)", "what": "The cross section and rate for the ionisation of (tert-butoxy)phosphine by electrons, with its polarisability, in the gas", "formula": "C4H11OP", "ligands": {"OtBu": "tert-butoxo"}, "about": "Each species is calculated as one molecule in vacuum, in its lowest form found. Molecules are chosen to fill series, and some have never been made.", "series": ["The ions of MH2(OtBu), in the gas", "The ions of P(OtBu)X2, in the gas", "The ions of PH2X, in the gas"], "method": {"structure": "The lowest form found of the neutral, a singlet, from starts that the learned potential OrbMol-v2 proposed. It was relaxed in ωB97X-D3(BJ), in PySCF.", "cross_section": "The binary-encounter-Bethe (BEB) model of Kim and Rudd (Phys. Rev. A 50, 3954), a formula with no fitted constant, on the binding and kinetic energies of Hartree–Fock orbitals from PySCF 2.15.1. Those are in def2-TZVP. The level with the largest share (95%) of the orbital that ωB97X-D3(BJ)'s ion lacks is moved to ωB97M-V's vertical ionisation energy, as is any that lies above that, and the others keep Hartree–Fock's energies, which are often too deep. The rates depend strongly on those levels, so they're rougher than the peak. It's the total over all the ions that a collision gives, but leaves out excitation followed by autoionisation. Orbitals of like energies are listed together. Atoms beyond Ne have that basis uncontracted, and SBKJC core potentials, after Huo and Kim (Chem. Phys. Lett. 319, 576). Ionisation from those cores is left out.", "on_G₀W₀'s_levels": "The same sum, on ωB97X-D3(BJ)'s orbitals in that basis, with their binding energies from PySCF's G₀W₀ (density-fitted, by analytic continuation), and with no level moved. Each estimates a band of the photoelectron spectrum, without spin–orbit coupling, though beyond about 20 eV a real band often breaks up into satellites. Levels that DFT puts deeper than 40 eV only keep DFT's energies, and are marked so. A level's make-up is Löwdin's, in the free atoms' orbitals.", "dipole_and_polarisability": "ωB97M-V without its VV10 term, in PySCF, with all electrons in x2c-TZVPPall and diffuse functions. The polarisability is the electronic part alone, from the dipole in small static fields."}, "checks_against_measurements": ["On 13 measured peak cross sections of main-group molecules (etchants, CO2 and halides of Si, Ga, Ge and Sn), BEB on Hartree–Fock's levels is off by a mean of 1.54 Å² (20.6%), and it misses the limits that were set beforehand (20% in values, 50% in their differences, and 85% of those with the right sign). Its mean signed error is -9.8%, and its largest is 3.71 Å². Its differences between related molecules are 38% off, and 10 of the 11 that are clearly not zero have the right sign. On those 13, BEB on G₀W₀'s levels is off by 22.7%, and misses the limits too. On 7 more (alcohols, oxides of nitrogen and C2H2), which are too few to judge, the two are off by 12.5% and 20.6%, or 16.1% and 19.5% with a rough value for SiMe4.", "The rates, and the cross sections away from the peak, aren't checked.", "On 240 measured photoelectron bands up to 20 eV, of 50 small closed-shell molecules with no metal (matched in order), G₀W₀ is off by a mean of 0.24 eV (1.6%) and at most 1.0 eV, which passes the limit of 3% that was set beforehand. On 58 measured first bands of closed shells, many with heavy atoms, G₀W₀ is off by a mean of 0.15 eV (1.3%) and at most 0.5 eV, which passes the limit of 3% that was set beforehand. Radicals' aren't checked.", "On 16 measured polarisabilities (of hydrides, halides, three metallocenes and OsO4), ωB97M-V is off by a mean of 0.31 Å³ (3.6%), which passes the limit of 6% that was set beforehand, as do its trends. It had no case like this one, so this counts as unchecked."], "vertical_ionisation_energy_eV": {"ωB97M-V": 9.48, "PBE0-D3(BJ)": 9.3, "r²SCAN-D4": 9.17, "B2GP-PLYP-D3(BJ)": 9.38, "CCSD(T)": 9.52}, "Hartree–Fock_orbitals_[binding_eV,kinetic_eV,electrons]": [[9.8, 20.9, 2, "moved to the ionisation energy"], [11.8, 46.0, 2], [12.5, 42.4, 2], [13.4, 29.1, 2], [14.1, 36.4, 2], [14.3, 29.6, 4], [14.7, 33.6, 2], [15.5, 32.5, 2], [15.8, 26.9, 2], [16.9, 30.5, 2], [17.3, 33.8, 2], [17.9, 32.1, 2], [20.3, 34.6, 2], [23.1, 27.8, 2], [25.7, 34.7, 4], [29.4, 38.9, 2], [37.2, 66.2, 2], [305.9, 435.9, 8], [559.5, 794.4, 2]], "BEB_cross_section_Å²": {"10 eV": 0.0988, "12 eV": 0.5, "15 eV": 1.64, "20 eV": 4.91, "30 eV": 10.1, "50 eV": 14.5, "70 eV": 15.5, "100 eV": 15.2, "200 eV": 12.1, "500 eV": 7.1, "1000 eV": 4.31}, "its_peak": {"eV": 76, "Å²": 15.5}, "BEB_rate_coefficient_for_Maxwellian_electrons_m³_per_s": {"kT = 2 eV": {"value": 3e-16, "with_the_methods'_highest_and_lowest_ionisation_energies": [3e-16, 3.5e-16]}, "kT = 3 eV": {"value": 2.5e-15, "with_the_methods'_highest_and_lowest_ionisation_energies": [2.5e-15, 2.8e-15]}, "kT = 5 eV": {"value": 1.8e-14, "with_the_methods'_highest_and_lowest_ionisation_energies": [1.8e-14, 1.9e-14]}, "kT = 10 eV": {"value": 9.9e-14, "with_the_methods'_highest_and_lowest_ionisation_energies": [9.9e-14, 1e-13]}}, "on_G₀W₀'s_levels": {"G₀W₀_levels_[binding_eV,kinetic_eV,electrons,make-up]": [[9.6, 23.8, 2, "59% P 3p"], [10.6, 50.9, 2, "54% O 2p, 20% C 2p"], [11.5, 45.3, 2, "47% C 2p, 29% O 2p"], [12.7, 31.9, 2, "54% C 2p, 32% H 1s"], [13.1, 38.2, 2, "43% C 2p, 29% H 1s"], [13.4, 29.7, 2, "52% C 2p, 40% H 1s"], [13.6, 27.4, 2, "41% H 1s, 40% C 2p"], [13.9, 34.2, 2, "46% C 2p, 31% H 1s"], [14.4, 31.8, 2, "49% C 2p, 30% H 1s"], [14.8, 25.8, 2, "39% C 2p, 33% H 1s"], [15.8, 30.4, 4, "57% C 2p, 22% H 1s"], [16.6, 32.4, 2, "50% C 2p, 21% H 1s"], [18.3, 35.8, 2, "28% H 1s"], [20.7, 28.3, 2, "33% P 3s, 24% H 1s"], [22.7, 35.3, 4, "46% C 2s, 31% H 1s"], [25.5, 39.9, 2, "54% C 2s"], [31.4, 65.6, 2, "62% O 2s"], [279.9, 435.5, 8, "99% C 1s", "DFT's"], [523.1, 793.8, 2, "100% O 1s", "DFT's"]], "BEB_cross_section_Å²": {"10 eV": 0.0629, "12 eV": 0.567, "15 eV": 2.15, "20 eV": 6.04, "30 eV": 11.8, "50 eV": 16.5, "70 eV": 17.4, "100 eV": 16.9, "200 eV": 13.4, "500 eV": 7.79, "1000 eV": 4.71}, "its_peak": {"eV": 74, "Å²": 17.4}, "BEB_rate_coefficient_for_Maxwellian_electrons_m³_per_s": {"kT = 2 eV": 3.6e-16, "kT = 3 eV": 3.1e-15, "kT = 5 eV": 2.1e-14, "kT = 10 eV": 1.2e-13}, "agreement": "Its first level, at 9.62 eV, is 2% above ωB97M-V's vertical ionisation energy. Its peak is 12% above that on Hartree–Fock's levels, and its rate at kT = 3 eV is 21% above theirs."}, "in_ωB97M-V": {"dipole_moment_D": 2.09, "mean_polarisability_Å³": 12.1}, "atoms_in_ωB97X-D3(BJ)_Å": "P 0.000 0.000 0.000; H 1.205 0.181 0.744; H -0.413 1.343 0.252; C 1.418 0.770 -3.599; C 1.517 0.985 -2.090; C 2.899 0.584 -1.576; C 1.189 2.433 -1.731; O 0.522 0.077 -1.542; H 2.159 1.389 -4.128; H 1.602 -0.287 -3.843; H 0.413 1.038 -3.957; H 3.104 -0.470 -1.819; H 2.977 0.715 -0.486; H 3.674 1.209 -2.046; H 1.877 3.110 -2.261; H 0.159 2.682 -2.029; H 1.298 2.621 -0.652", "run_times": ["ωB97X-D3(BJ) relaxations of a neutral species, with its vibrations, and its single points in four functionals and with spin–orbit coupling, and its ions at that structure, its Hartree–Fock orbitals and its dipole in small fields, in PySCF (17 atoms): 445 s on 8 vCPUs (AMD EPYC).", "ωB97X-D3(BJ) single points of a neutral and its cation, with the neutral's Hartree–Fock orbitals and G0W0 levels, in PySCF (17 atoms): 75 s on 4 vCPUs (Intel Xeon)."]}